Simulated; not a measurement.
{"material": "amorphous ScTaO₄ on 4H-SiC", "family": "amorphous insulators on GaN and silicon carbide", "design": {"channel": "4H-SiC", "host": "Sc", "guest": "Ta", "share": 0.5, "nitrogen": 0}, "what": "one cell of amorphous ScTaO₄", "formula": "Sc17Ta17O68", "method": "Quenched from the melt with the learned potential PET-MAD, which also gave the vibrations, and relaxed with its cell in r²SCAN (our DFT code). The gap with vibrations is from one snapshot, so its difference from the gap at rest is noisy. A gap is at Γ. It passes over one filled level for every 20 anions, and up to as many empty ones that are spread over fewer than ten atoms. The optical permittivity is from r²SCAN in VASP.", "check_against_measurements": {"summary": "Barriers for holes were compared with 18 photoemission values from three groups, mostly of simple oxides on GaN. A change of insulator within one group's values was 0.63 eV off, against 1.03 eV for predicting no change, but among the metal oxides alone it was hardly better than predicting no change. Barriers for electrons failed the same check (1.6 eV off, no better than no change), and oxynitrides, the interface's own dipole and the other properties are unchecked.", "properties": {"barrier for holes": {"bar": "missed, with an error in a change of 0.63 eV, where 0.5 was allowed and predicting no change gives 1.03", "least_change_taken_as_resolved": "0.65 eV"}}, "failed": {"barrier for electrons": "an error in a change of 1.63 eV, against a bar of 0.50 and 1.60 for predicting no change"}}, "known_limit": "Against 12 measured cases on GaN and SiC, ten of this method's conduction edges were within about 0.8 eV, as often high as low. MgO's was about 3 eV too low, and that of an oxide of Al and Ti 1.5 eV too high. So a change in the barrier for electrons between insulators was no better than predicting none.", "caveats": ["By our own rule, a cell is partly crystallised if its cations' strongest Bragg peak is over half a perfect crystal's. Glassy ones have 0.15 to 0.4 of it, and some lie between.", "The hybrid's gaps of these glasses can miss those of real films by about 2 eV either way. Silica's is 9.9 eV against a measured 8.9 (Afanas'ev and Stesmans, 2000), and MgO's barriers on GaN are 2.3 eV for holes and 0.1 for electrons, against a measured 1.2 and 2.8 (Supardan and colleagues, 2019)."], "quench_ps": 14.1, "partly_crystallised": false, "density_g_cm3": 5.406, "optical_permittivity_zz": 3.777, "gap_ev": {"r2scan": 4.057, "hse06": 5.12, "dielectric_dependent_pbe0": 6.027, "dielectric_dependent_pbe0_with_vibrations": 5.628}, "cations": {"Sc": {"anions_around": 6.0, "median_bond_angstrom": 2.109}, "Ta": {"anions_around": 5.529, "median_bond_angstrom": 1.948}}, "largest_force_left_ev_angstrom": 0.034, "structure_from_learned_potential": {"lattice_angstrom": [[11.467, 0.0, 0.0], [0.0, 11.467, 0.0], [0.0, 0.0, 11.467]], "sites_fractional": [["Sc", 0.049, 0.96, 0.3872], ["O", 0.7348, 0.644, 0.1968], ["Ta", 0.7693, 0.7886, 0.7728], ["O", 0.6958, 0.7605, 0.4099], ["Ta", 0.1984, 0.6905, 0.0006], ["O", 0.6563, 0.062, 0.5362], ["O", 0.5195, 0.8092, 0.1783], ["Ta", 0.6413, 0.2235, 0.6077], ["O", 0.4862, 0.9556, 0.7719], ["O", 0.9041, 0.2864, 0.2991], ["O", 0.0879, 0.44, 0.847], ["Sc", 0.6065, 0.0388, 0.877], ["O", 0.9025, 0.6894, 0.0242], ["O", 0.1706, 0.0955, 0.1746], ["O", 0.9516, 0.3912, 0.5397], ["Ta", 0.4115, 0.4984, 0.0872], ["Ta", 0.9463, 0.8018, 0.1379], ["Ta", 0.5862, 0.5901, 0.7895], ["Sc", 0.9857, 0.5837, 0.8792], ["Sc", 0.9554, 0.8561, 0.597], ["O", 0.0843, 0.4869, 0.359], ["O", 0.8727, 0.9382, 0.4387], ["O", 0.4618, 0.5239, 0.7161], ["O", 0.3284, 0.5575, 0.9415], ["O", 0.2264, 0.9817, 0.4014], ["O", 0.7175, 0.3684, 0.6584], ["O", 0.7425, 0.9302, 0.8391], ["O", 0.7482, 0.4954, 0.3912], ["O", 0.6264, 0.2561, 0.2495], ["Sc", 0.1462, 0.39, 0.0039], ["O", 0.2868, 0.9482, 0.6324], ["Ta", 0.3499, 0.8744, 0.7692], ["Ta", 0.716, 0.929, 0.4638], ["Sc", 0.7899, 0.3906, 0.8193], ["O", 0.0836, 0.7972, 0.481], ["O", 0.3134, 0.176, 0.4743], ["O", 0.0241, 0.2954, 0.0858], ["Sc", 0.2814, 0.824, 0.5028], ["Sc", 0.0029, 0.1362, 0.1999], ["O", 0.3251, 0.8105, 0.9344], ["Sc", 0.2592, 0.4641, 0.3098], ["O", 0.8463, 0.1553, 0.1226], ["O", 0.492, 0.2794, 0.5938], ["Sc", 0.1952, 0.0878, 0.5764], ["O", 0.9858, 0.9501, 0.2204], ["O", 0.6566, 0.9663, 0.3087], ["O", 0.125, 0.5758, 0.5969], ["O", 0.5438, 0.6103, 0.0414], ["Ta", 0.7482, 0.3342, 0.3167], ["Ta", 0.6441, 0.9269, 0.149], ["O", 0.4625, 0.1416, 0.9409], ["O", 0.1448, 0.2759, 0.5708], ["O", 0.7653, 0.8536, 0.6128], ["O", 0.6942, 0.6382, 0.6756], ["O", 0.7918, 0.8741, 0.1155], ["Ta", 0.3261, 0.3163, 0.575], ["O", 0.4236, 0.8056, 0.4233], ["O", 0.3234, 0.7376, 0.672], ["O", 0.9287, 0.7686, 0.7572], ["Ta", 0.0828, 0.6248, 0.4518], ["Sc", 0.7469, 0.572, 0.0346], ["O", 0.4264, 0.5357, 0.2521], ["O", 0.0578, 0.133, 0.3741], ["O", 0.2657, 0.4323, 0.1324], ["O", 0.0439, 0.9973, 0.5836], ["O", 0.3343, 0.6976, 0.1176], ["O", 0.3359, 0.4256, 0.4604], ["O", 0.9051, 0.5037, 0.7333], ["Ta", 0.7929, 0.6514, 0.3442], ["O", 0.2608, 0.4187, 0.6922], ["Sc", 0.0454, 0.3103, 0.4143], ["Sc", 0.0761, 0.415, 0.6724], ["O", 0.2301, 0.2485, 0.9432], ["Sc", 0.5168, 0.2029, 0.1244], ["O", 0.3995, 0.1394, 0.2311], ["Sc", 0.4049, 0.7104, 0.2899], ["O", 0.4901, 0.3643, 0.061], ["O", 0.8204, 0.2511, 0.9092], ["O", 0.7269, 0.2665, 0.4634], ["Ta", 0.8619, 0.3011, 0.0577], ["O", 0.4963, 0.7235, 0.8399], ["O", 0.7171, 0.6877, 0.8936], ["Ta", 0.3176, 0.1438, 0.8646], ["O", 0.0995, 0.8053, 0.0705], ["O", 0.1512, 0.6788, 0.8444], ["O", 0.6512, 0.4722, 0.8848], ["O", 0.2362, 0.6594, 0.3774], ["O", 0.9087, 0.6368, 0.4842], ["O", 0.6288, 0.0717, 0.0777], ["O", 0.649, 0.1594, 0.7551], ["Sc", 0.8229, 0.494, 0.5779], ["O", 0.9445, 0.7122, 0.2771], ["O", 0.2525, 0.9953, 0.8523], ["Sc", 0.296, 0.5771, 0.7549], ["O", 0.2015, 0.2942, 0.3118], ["O", 0.7646, 0.4086, 0.1476], ["O", 0.5673, 0.8863, 0.9885], ["Ta", 0.2567, 0.1347, 0.3058], ["O", 0.8735, 0.4682, 0.9629], ["O", 0.3072, 0.1819, 0.7072], ["Ta", 0.4697, 0.7574, 0.0107], ["O", 0.1026, 0.5669, 0.0399]]}, "structure_after_r2scan": {"lattice_angstrom": [[11.614, 0.031, -0.006], [0.031, 11.356, -0.034], [-0.006, -0.034, 11.479]], "sites_fractional": [["Sc", 0.0509, 0.9525, 0.3892], ["O", 0.7334, 0.6423, 0.194], ["Ta", 0.7594, 0.7899, 0.7784], ["O", 0.7019, 0.7555, 0.4135], ["Ta", 0.1892, 0.6916, 0.0091], ["O", 0.6626, 0.0623, 0.5371], ["O", 0.5151, 0.8094, 0.1814], ["Ta", 0.6441, 0.2245, 0.6043], ["O", 0.4628, 0.9831, 0.788], ["O", 0.9132, 0.2751, 0.2953], ["O", 0.105, 0.4615, 0.8327], ["Sc", 0.5994, 0.0508, 0.8814], ["O", 0.9046, 0.6942, 0.0191], ["O", 0.1761, 0.0834, 0.1704], ["O", 0.9609, 0.3723, 0.5397], ["Ta", 0.4054, 0.5014, 0.0867], ["Ta", 0.9403, 0.8054, 0.138], ["Ta", 0.5706, 0.605, 0.8224], ["Sc", 0.9854, 0.5938, 0.8655], ["Sc", 0.9553, 0.8595, 0.6057], ["O", 0.089, 0.478, 0.3601], ["O", 0.8767, 0.9379, 0.4437], ["O", 0.4493, 0.5312, 0.7566], ["O", 0.3041, 0.5505, 0.9478], ["O", 0.2276, 0.9677, 0.3991], ["O", 0.7186, 0.3701, 0.6545], ["O", 0.7256, 0.9365, 0.8348], ["O", 0.7528, 0.488, 0.383], ["O", 0.6293, 0.262, 0.2471], ["Sc", 0.157, 0.3985, 0.992], ["O", 0.2962, 0.9415, 0.6305], ["Ta", 0.3449, 0.8734, 0.7773], ["Ta", 0.722, 0.926, 0.4664], ["Sc", 0.7885, 0.3976, 0.814], ["O", 0.0771, 0.7901, 0.4881], ["O", 0.3184, 0.1652, 0.4692], ["O", 0.0368, 0.2984, 0.0727], ["Sc", 0.2812, 0.8104, 0.5112], ["Sc", 0.0109, 0.1315, 0.1939], ["O", 0.3117, 0.822, 0.9474], ["Sc", 0.259, 0.4563, 0.3081], ["O", 0.8617, 0.1534, 0.1073], ["O", 0.4982, 0.2832, 0.5821], ["Sc", 0.2034, 0.0803, 0.5762], ["O", 0.9802, 0.9516, 0.223], ["O", 0.6584, 0.9623, 0.3125], ["O", 0.1243, 0.5695, 0.5984], ["O", 0.5211, 0.6173, 0.0115], ["Ta", 0.7578, 0.3275, 0.3102], ["Ta", 0.6421, 0.9331, 0.1507], ["O", 0.4602, 0.1508, 0.9514], ["O", 0.1531, 0.2659, 0.5665], ["O", 0.769, 0.8539, 0.6153], ["O", 0.6637, 0.6623, 0.7], ["O", 0.7863, 0.8771, 0.1135], ["Ta", 0.3323, 0.3084, 0.5674], ["O", 0.424, 0.7911, 0.435], ["O", 0.3098, 0.7314, 0.6841], ["O", 0.919, 0.7651, 0.7644], ["Ta", 0.0836, 0.6184, 0.4532], ["Sc", 0.7619, 0.5741, 0.0316], ["O", 0.4258, 0.5366, 0.249], ["O", 0.0676, 0.124, 0.3697], ["O", 0.2672, 0.4252, 0.1318], ["O", 0.0506, 0.9953, 0.585], ["O", 0.3284, 0.6976, 0.1212], ["O", 0.3397, 0.4203, 0.454], ["O", 0.904, 0.5034, 0.7234], ["Ta", 0.7947, 0.6471, 0.3407], ["O", 0.2667, 0.4127, 0.6821], ["Sc", 0.0533, 0.2985, 0.4102], ["Sc", 0.0839, 0.4042, 0.6674], ["O", 0.2339, 0.2524, 0.9227], ["Sc", 0.515, 0.2075, 0.1254], ["O", 0.4033, 0.1293, 0.2298], ["Sc", 0.4034, 0.7103, 0.2934], ["O", 0.4933, 0.3726, 0.0618], ["O", 0.8316, 0.2553, 0.8967], ["O", 0.7371, 0.2666, 0.4606], ["Ta", 0.8771, 0.3014, 0.0458], ["O", 0.4817, 0.7565, 0.8434], ["O", 0.7092, 0.7037, 0.9121], ["Ta", 0.3245, 0.139, 0.858], ["O", 0.0951, 0.8089, 0.0818], ["O", 0.1423, 0.6923, 0.8531], ["O", 0.6606, 0.4824, 0.8937], ["O", 0.2329, 0.6576, 0.379], ["O", 0.9116, 0.6201, 0.4756], ["O", 0.6359, 0.0818, 0.0852], ["O", 0.6414, 0.1681, 0.7541], ["Sc", 0.8325, 0.4725, 0.5642], ["O", 0.9402, 0.713, 0.2745], ["O", 0.2409, 0.998, 0.845], ["Sc", 0.2753, 0.5689, 0.764], ["O", 0.2067, 0.2838, 0.3078], ["O", 0.7827, 0.4047, 0.1433], ["O", 0.5536, 0.9049, 0.9986], ["Ta", 0.2607, 0.1214, 0.3025], ["O", 0.8838, 0.4724, 0.9526], ["O", 0.3205, 0.1783, 0.701], ["Ta", 0.4556, 0.7747, 0.0177], ["O", 0.0953, 0.5672, 0.0449]]}, "run_times": ["r²SCAN and HSE06 on the channel's crystal in our DFT code (8 atoms): 8 s on 16 vCPUs (Intel Xeon).", "melt, quench and vibrations of the glass with PET-MAD, 6 runs (102 atoms): 1,487 to 1,581 s each on 4 vCPUs (AMD EPYC).", "r²SCAN relaxation of the glass in our DFT code, 6 runs (102 atoms): 207 to 460 s each on 16 vCPUs (AMD EPYC).", "levels of the glass in our DFT code, once with HSE06 and twice with dielectric-dependent PBE0, 6 runs (102 atoms): 228 to 411 s each on 16 vCPUs (AMD EPYC).", "melt and quench of the insulator on the channel with PET-MAD, 10 runs (276 atoms): 1,084 to 2,004 s each on 16 vCPUs (AMD EPYC).", "r²SCAN relaxation of the stack in our DFT code, 10 runs (372 atoms): 209 to 361 s each on 16 vCPUs (AMD EPYC)."]}